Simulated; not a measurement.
{"formula": "Zn2Si2SbAs3", "space_group": "C2", "property": "point defect", "of": {"defect": "C on Sb's site"}, "method": {"name": "r²SCAN supercell at one k-point, searched from several starting structures in PBEsol, corrected for its size, and set against HSE06's band edges", "program": "VASP 6.6.1, with our DFT code for the band edges and the permittivity, and pydefect 0.10.1 for the correction", "known_error": "Twenty-four acceptors' levels were 0.26 eV from measured ones on average, and mostly too deep; formation energies were 0.5 eV off for Schottky and Frenkel pairs, nearly all in halides, and a like calculation of neutral oxygen vacancies was 0.8 eV off."}, "notes": ["Charges from +1 to −1 were calculated, in a supercell of 48 atoms whose images lie 10.6 Å apart. There, at one mean-value k-point, away from Γ, VASP relaxed nine defect structures with PBEsol, and then, with r²SCAN, the best at each charge that the defect held. A relaxation stops, often at its first step in the second functional, once it is predicted to gain under 4 meV more in the first or 8 meV in the second, and that gain is counted. One that runs out of steps may have up to 50 meV left. The size correction (after Kumagai and Oba) uses a static permittivity of 13.1 to 13.9 by axis.", "Only the nearest neighbours are listed, so longer bonds may be left out."], "caution": "Some of these results are doubtful; see the notes after them.", "structure": {"cell": {"a": 12.498, "b": 5.71, "c": 5.738, "beta": 116.67}, "sites": [["Zn", "4c", 0.1306, 0, 0.8673], ["Si", "4c", 0.1291, 0.5255, 0.3906], ["Sb", "2a", 0, 0.2702, 0], ["As", "2b", 0, 0.755, 0.5], ["As", "4c", 0.2499, 0.2658, 0.7359]], "relaxed_in": "r²SCAN", "starting_structure": "a calculated one, made by putting other elements into a structure from the Materials Project or the Crystallography Open Database and relaxing it with the learned potential PET-OMat"}, "values": {"host_band_gap_eV": 1.38, "stable_charges": [0, -1], "transition_levels": [{"charges": "0/-1", "above_valence_band_eV": 0.02, "below_conduction_band_eV": 1.36, "kind": "shallow acceptor"}], "formation_energy_with_fermi_level_at_valence_band_top_eV": {"+1": 3.0, "0": 2.53, "-1": 2.55}, "formation_energy_with_fermi_level_in_mid_gap_eV": 1.86, "growth_for_these_energies": {"favours_the_defect": "most", "chemical_potentials_from_elements_at_0_K_eV": {"C": -0.6, "Sb": -0.15}, "in_equilibrium_with": ["the phases into which the crystal would decompose, in its place", "elemental Si", "elemental Zn", "solid ZnSb₂ (structure by analogy)", "solid SiC from the Materials Project"]}}, "ground_state": {"method": "r²SCAN", "program": "our DFT code", "energy_above_hull_meV_per_atom": 32, "magnetic_order": "none"}, "notes_on_the_results": {"notes": ["Aligned by the mean electrostatic potential, HSE06's valence-band top lies 0.21 eV below r²SCAN's, and its conduction-band bottom 0.15 eV above r²SCAN's, whose gap is 1.02 eV with the supercell's settings. These values leave out spin–orbit coupling, which narrows the ground state's gap by 0.09 eV. Unless it is said below, a deep level stays put while those edges move, so its depth changes by that edge's shift.", "The level (0/−1) is shallow: no deeper state of its hole was found by a search that began in PBEsol, and a hydrogen-like model with a calculated band mass of 0.3 free-electron masses binds it by roughly 0.022 eV. No positive state was found to be stable in the gap (though the crossing (+1/−1) lies only 0.22 eV inside the valence band).", "At a charge of −1, it has 2 Si at 1.89 Å and 2 Zn at 2.10 Å, where Sb had 2 Si at 2.55 Å and 2 Zn at 2.60 Å.", "At a charge of +1 it or the atoms near it can rearrange, but the best such structure that was found misses being stable by 0.47 eV where it comes nearest: it has 2 Si at 1.84 to 1.88 Å and 2 Zn at 2.11 Å, where Sb had 2 Si at 2.55 Å and 2 Zn at 2.60 Å, and one Si atom has moved 0.7 Å towards the defect's site, and two As have formed a bond of 2.61 Å.", "These energies put the crystal 32 meV per atom above its competing phases of other formulas, so it is taken as level with them, which narrows the chemical potentials' range or fixes them.", "The remaining notes are on the crystal's structure and ground state.", "Without spin–orbit coupling, a narrow gap in r²SCAN of a compound of Sb, Te, Hg or Tl can be too wide as well as too narrow."]}, "run_times": {"this_property": ["Our DFT code, r²SCAN single point (8 atoms, 48 k-points): 6 s on 4 vCPUs (AMD EPYC 9R45).", "Our DFT code, HSE06 single point with band energies (8 atoms, 75 k-points, bands at 2 k-points): 1.7 min on 16 vCPUs (AMD EPYC).", "Our DFT code, r²SCAN single point with band energies (8 atoms, 5×5×5 k-mesh, bands at 4 k-points): 13 s on 4 vCPUs (Intel Xeon 6975P-C).", "Our DFT code, r²SCAN DFPT Γ-point phonons, permittivity and Born charges with their ground state (8 atoms, 128 k-points, 432-point k-mesh for the density and further k-points of its own for the field's response): 4.8 min on 16 vCPUs (AMD EPYC).", "pydefect, finite-size charge corrections, 8 runs: 2 to 4 s each on 4 vCPUs (AMD EPYC), summing to 23 s.", "Its runs, timed or not, include those on the perfect crystal, and any on an element, but not those behind its hull of competing phases."]}}